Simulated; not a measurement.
{"formula": "Rb3PbF6", "space_group": "P2_1/c", "property": "orbital make-up of the electronic states", "method": {"name": "r²SCAN, with Löwdin's projections of the states", "program": "our DFT code", "known_error": "In our tests on 61 crystals, our DFT code and VASP agreed within 0.05 eV on a centre and 1 point on a share nine times in ten, but another choice of orbitals often changes a share by 10 to 60% of itself, and typically moves a centre by 0.1 eV, or by 0.3 for an early metal's d and 0.7 for a metal's p."}, "notes": ["Our DFT code projects the states on free atoms' orbitals, made orthogonal by Löwdin's method, and our own script averages over energy, so counts and shares are approximate.", "A shell's centre is the mean energy of the middle 80% of its filled states, over all its element's atoms, and its marks are the means around their 10% and 90% points. Its count includes its share of the bonds, so a formally empty shell has one too.", "What a shell has below the lowest energy that is counted, as in the 2s bands of N, O and F, is left out, so its count can be short.", "Energies are from the valence-band top, and states are counted down to −12 eV, or −17 for Rb 4p and Pb 6s. A shell may have gaps between its marks, so its centre is a mean and needn't be a level. Weight in a distant band can pull a mark far out, and the centre too.", "The shares of the highest filled and the lowest empty state are means over any states that are degenerate with them. Those within 0.3 eV can differ, since a flatter band nearby can outweigh that state.", "The rest of the states lies in shells that aren't named, such as most elements' outer s, or in no orbital, as between the atoms. Most metals' empty p shells aren't projected on, so their neighbours' counts and shares take in part of that weight.", "These states are calculated without spin–orbit coupling, which would split Pb 6p and Rb 4p.", "The remaining notes are on the crystal's structure and ground state.", "r²SCAN can choose the wrong magnetic order, or give one to a crystal that really has none."], "caution": "The crystal's structure or ground state is in some doubt; see the notes after the results.", "structure": {"cell": {"a": 6.602, "b": 6.91, "c": 11.381, "beta": 124.59}, "sites": [["Rb", "2a", 0, 0, 0], ["Rb", "4e", 0.2262, 0.0554, 0.7458], ["Pb", "2d", 0.5, 0, 0.5], ["F", "4e", 0.177, 0.1793, 0.4504], ["F", "4e", 0.2554, 0.7362, 0.4276], ["F", "4e", 0.3924, 0.058, 0.2772]], "relaxed_in": "r²SCAN", "starting_structure": "a calculated one from the Alexandria database"}, "values": {"filled_shells": {"Rb 4p": {"electrons_per_atom": 6.0, "centre_eV": -9.56, "lower_mark_eV": -9.7, "upper_mark_eV": -9.3}, "Pb 6s": {"electrons_per_atom": 1.4, "centre_eV": -5.85, "lower_mark_eV": -7.8, "upper_mark_eV": 0.0}, "Pb 6p": {"electrons_per_atom": 0.7, "centre_eV": -4.49, "lower_mark_eV": -5.2, "upper_mark_eV": -4.2}, "F 2p": {"electrons_per_atom": 5.7, "centre_eV": -3.44, "lower_mark_eV": -4.8, "upper_mark_eV": -3.0}}, "shares_within_0.3_eV_of_the_valence_band_top_percent": {"F 2p": 53, "Pb 6s": 40, "the rest": 7}, "shares_within_0.3_eV_of_the_conduction_band_bottom_percent": {"F 2p": 52, "Pb 6s": 40, "the rest": 8}, "shares_of_the_highest_filled_state_percent": {"F 2p": 54, "Pb 6s": 42, "the rest": 4}, "shares_of_the_lowest_empty_state_percent": {"F 2p": 50, "Pb 6s": 35, "the rest": 15}}, "ground_state": {"method": "r²SCAN", "program": "our DFT code", "energy_above_hull_meV_per_atom": 46, "magnetic_order": "antiferromagnetic", "kind_of_order_is_decided_in_this_method": false}, "notes_on_the_results": {"notes": ["The highest energy at which Rb 4p holds most of the states is −9.24 eV, and the next band begins 1.40 eV above that.", "The remaining notes are on the crystal's structure and ground state.", "The magnetic order is undecided, since the lowest states are too close to rank with confidence.", "The gap depends on the order: in r²SCAN and on the same k-points, another state, with a net moment of 1.0 μB per formula unit, has a gap that is 0.24 eV narrower.", "The ground state's band edges weren't searched for again with spin–orbit coupling, so its gap with that may be too wide.", "Where a spin is spread over several atoms, as here, the gap in r²SCAN was typically about half of HSE06's in our tests.", "By the formula's charges, its Pb has a partly filled s shell, so in the real crystal those ions may split into two valences, and have no moments. In our tests the lowest forms of BaBiO₃, SrBiO₃ and BiO₂ had two Bi sites and no moments."]}, "run_times": {"this_property": ["Our DFT code, r²SCAN single point with density of states (40 atoms, 45 k-points, 240-point k-mesh for the density of states, spin-polarised): 1.7 min on 16 vCPUs (AMD EPYC)."]}}